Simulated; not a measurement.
{"formula": "Gd2W3O12", "space_group": "Pbcn", "property": "band gap and magnetic moments under pressure", "method": {"name": "r²SCAN, from cells of slightly less and more volume with the shape and atoms relaxed, at 0 K", "program": "dft", "known_error": "In our tests of r²SCAN on nine mostly stiff crystals without moments, the gap's dE/d ln V was on average 1.0 eV from the measured one and its dE/dP 7 meV per GPa, though a soft crystal's error per GPa can be many times that, and those tests say nothing of a magnet's slopes."}, "notes": ["The slopes leave out spin–orbit coupling, which can change them.", "The remaining notes are on the crystal's structure and ground state.", "In a wide-gap oxide of Ti, V, Nb, Ta, Mo or W, the gap in r²SCAN is typically 0 to 15% below the measured edge of absorption, by our tests.", "r²SCAN can choose the wrong magnetic order, or give one to a crystal that really has none."], "caution": "The crystal's structure or ground state is in some doubt; see the notes after the results.", "values": {"gap_slope_with_pressure_meV_per_GPa": null, "gap_slope_with_log_volume_eV": null, "least_direct_gap_slope_with_log_volume_eV": null, "log_moment_slope_with_log_volume": null, "hydrostatic_bulk_modulus_GPa": null}, "structure": {"cell": {"a": 14.229, "b": 10.164, "c": 10.267}, "sites": [["Gd", "8d", 0.1178, 0.2492, 0.0312], ["W", "4c", 0, 0.9749, 0.25], ["W", "8d", 0.1425, 0.3905, 0.3851], ["O", "8d", 0.0343, 0.3191, 0.4329], ["O", "8d", 0.0611, 0.1256, 0.8631], ["O", "8d", 0.0818, 0.0762, 0.1665], ["O", "8d", 0.1384, 0.4371, 0.9127], ["O", "8d", 0.1607, 0.3601, 0.2167], ["O", "8d", 0.2353, 0.32, 0.4775]], "relaxed_in": "r²SCAN", "starting_structure": "a calculated one from the Materials Project"}, "ground_state": {"method": "r²SCAN", "program": "dft", "energy_above_hull_meV_per_atom": 32, "band_gap_eV": 5.1, "band_gap_with_spin_orbit_eV": 5.06, "magnetic_order": "antiferromagnetic", "kind_of_order_is_decided_in_this_method": false}, "notes_on_the_results": {"notes": ["Under pressure the structure rearranges, with atoms moving by up to 0.13 Å, so the numbers that follow may be far off, and don't count as results. With 2% less and more volume (steps of 0.02 in ln V), and the shape and atoms relaxed, in the same magnetic order, the pressure changes by +0.48 and −0.78 GPa, which is a bulk modulus of 31.5 GPa. Each 1% of volume changes a by 0.63%, b by 0.22% and c by 0.15%. The r²SCAN gap changes by +44 meV when squeezed and by −52 meV when stretched. Those make no single slope. The squeezed side alone gives a dE/d ln V of −2.19 eV and the stretched side −2.60, and neither counts as a result. The least direct gap changes by +40 meV when squeezed and by −54 meV when stretched. Those make no single slope. The squeezed side alone gives a dE/d ln V of −2.01 eV and the stretched side −2.70, and neither counts as a result. The integral of the spin density's size, which is 0.83 μB per atom, changes by −0.02% when squeezed and by +0.03% when stretched, so d ln m/d ln V is 0.01.", "The remaining notes are on the crystal's structure and ground state.", "The crystal's relaxation began in space group P2_1/c with 68 atoms in the primitive cell, and ended within 0.03 Å of the higher symmetry of space group Pbcn.", "The crystal lies 32 meV per atom above another structure of this formula, one from the Materials Project in space group C2/c.", "The magnetic order is undecided, since the lowest states are too close to rank with confidence."]}, "run_times": {"this_property": ["r²SCAN relaxation in a fixed cell, 9 runs (68 atoms, 36 k-points, spin-polarised): from 4.4 min (4 steps) to 15 min (6 steps) on 16 vCPUs, summing to 90 min.", "r²SCAN single point with band energies, 3 runs (68 atoms, 36 k-points, bands at 32 k-points, spin-polarised): 4.3 to 8.8 min each on 16 vCPUs (Intel Xeon), summing to 21 min.", "Together these used 30 vCPU-hours."]}}